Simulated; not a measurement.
{"material": "amorphous Ga₀.₇Sc₀.₃O₁.₅ on GaN", "family": "amorphous insulators on GaN and silicon carbide", "design": {"channel": "GaN", "host": "Ga", "guest": "Sc", "share": 0.3, "nitrogen": 0}, "what": "one periodic stack of amorphous Ga₀.₇Sc₀.₃O₁.₅ and GaN(0001), with two interfaces", "formula": "Ga155Sc15H18N120O84", "method": "Quenched from the melt with the learned potential PET-MAD, and partly relaxed in r²SCAN with the channel's inner planes held. The barriers use this stack's line-up, HSE06 edges for the channel, and dielectric-dependent PBE0 edges for the vibrating glass. The channel is two mirrored halves, whose backs are capped with hydrogen and face each other across a gap.", "check_against_measurements": {"summary": "Barriers for holes were compared with 18 photoemission values from three groups, mostly of simple oxides on GaN. A change of insulator within one group's values was 0.63 eV off, against 1.03 eV for predicting no change, but among the metal oxides alone it was hardly better than predicting no change. Barriers for electrons failed the same check (1.6 eV off, no better than no change), and oxynitrides, the interface's own dipole and the other properties are unchecked.", "properties": {"barrier for holes": {"bar": "missed, with an error in a change of 0.63 eV, where 0.5 was allowed and predicting no change gives 1.03", "least_change_taken_as_resolved": "0.65 eV"}}, "failed": {"barrier for electrons": "an error in a change of 1.63 eV, against a bar of 0.50 and 1.60 for predicting no change"}}, "known_limit": "Against 12 measured cases on GaN and SiC, ten of this method's conduction edges were within about 0.8 eV, as often high as low. MgO's was about 3 eV too low, and that of an oxide of Al and Ti 1.5 eV too high. So a change in the barrier for electrons between insulators was no better than predicting none.", "caveats": ["By our own rule, a cell is partly crystallised if its cations' strongest Bragg peak is over half a perfect crystal's. Glassy ones have 0.15 to 0.4 of it, and some lie between.", "The hybrid's gaps of these glasses can miss those of real films by about 2 eV either way. Silica's is 9.9 eV against a measured 8.9 (Afanas'ev and Stesmans, 2000), and MgO's barriers on GaN are 2.3 eV for holes and 0.1 for electrons, against a measured 1.2 and 2.8 (Supardan and colleagues, 2019)."], "against_photoemission": "This very pair wasn't compared. In the check's Ga₂O₃ on GaN, the insulator's conduction edge over the channel's valence edge is 0.38 eV below one group's measured value, and the barrier for holes is within 0.1 eV of one group's measured value. This design may miss by another amount.", "quench_ps": 13.8, "partly_crystallised": false, "strongest_bragg_peak_of_the_cations": 0.175, "barriers_ev": {"electrons": 0.703, "holes": 1.284}, "r2scan_gap_at_one_k_point_ev": 2.203, "largest_force_left_ev_angstrom": 0.065, "structure_from_learned_potential": {"lattice_angstrom": [[9.567, 5.524, 0.0], [-9.567, 5.524, 0.0], [0.0, 0.0, 46.278]], "sites_fractional": [["Ga", 0.9964, 0.5013, 0.6055], ["Ga", 0.1688, 0.8371, 0.6081], ["Ga", 0.9995, 0.998, 0.6074], ["Ga", 0.1583, 0.3262, 0.607], ["Ga", 0.328, 0.6591, 0.6097], ["Ga", 0.3377, 0.1691, 0.6046], ["Ga", 0.5015, 0.4969, 0.6061], ["Ga", 0.6635, 0.8305, 0.605], ["Ga", 0.4964, 0.9953, 0.6063], ["Ga", 0.6678, 0.332, 0.6051], ["Ga", 0.8335, 0.6667, 0.6053], ["Ga", 0.8277, 0.1615, 0.6052], ["N", 0.1673, 0.6685, 0.5938], ["N", 0.3334, 0.9996, 0.5922], ["N", 0.1649, 0.1641, 0.593], ["N", 0.3298, 0.4937, 0.5942], ["N", 0.4932, 0.8253, 0.5928], ["N", 0.5029, 0.3343, 0.591], ["N", 0.6657, 0.6652, 0.592], ["N", 0.8336, 0.996, 0.5921], ["N", 0.6622, 0.1618, 0.5919], ["N", 0.8323, 0.501, 0.5915], ["N", 0.0018, 0.834, 0.593], ["N", 0.9951, 0.3319, 0.5923], ["Ga", 0.1676, 0.6676, 0.5511], ["Ga", 0.3333, 0.9995, 0.5503], ["Ga", 0.166, 0.1663, 0.5505], ["Ga", 0.3329, 0.4996, 0.5512], ["Ga", 0.4984, 0.8317, 0.5506], ["Ga", 0.5006, 0.3339, 0.5497], ["Ga", 0.6665, 0.6664, 0.5501], ["Ga", 0.8338, 0.9993, 0.5501], ["Ga", 0.6658, 0.1658, 0.55], ["Ga", 0.8333, 0.5002, 0.5498], ["Ga", 0.001, 0.8339, 0.5507], ["Ga", 0.9995, 0.3333, 0.5503], ["N", 0.0, 0.5, 0.5363], ["N", 0.1667, 0.8333, 0.5363], ["N", 0.0, 0.0, 0.5363], ["N", 0.1667, 0.3333, 0.5363], ["N", 0.3333, 0.6667, 0.5363], ["N", 0.3333, 0.1667, 0.5363], ["N", 0.5, 0.5, 0.5363], ["N", 0.6667, 0.8333, 0.5363], ["N", 0.5, 0.0, 0.5363], ["N", 0.6667, 0.3333, 0.5363], ["N", 0.8333, 0.6667, 0.5363], ["N", 0.8333, 0.1667, 0.5363], ["Ga", 0.0, 0.5, 0.494], ["Ga", 0.1667, 0.8333, 0.494], ["Ga", 0.0, 0.0, 0.494], ["Ga", 0.1667, 0.3333, 0.494], ["Ga", 0.3333, 0.6667, 0.494], ["Ga", 0.3333, 0.1667, 0.494], ["Ga", 0.5, 0.5, 0.494], ["Ga", 0.6667, 0.8333, 0.494], ["Ga", 0.5, 0.0, 0.494], ["Ga", 0.6667, 0.3333, 0.494], ["Ga", 0.8333, 0.6667, 0.494], ["Ga", 0.8333, 0.1667, 0.494], ["N", 0.1667, 0.6667, 0.4802], ["N", 0.3333, 1.0, 0.4802], ["N", 0.1667, 0.1667, 0.4802], ["N", 0.3333, 0.5, 0.4802], ["N", 0.5, 0.8333, 0.4802], ["N", 0.5, 0.3333, 0.4802], ["N", 0.6667, 0.6667, 0.4802], ["N", 0.8333, 1.0, 0.4802], ["N", 0.6667, 0.1667, 0.4802], ["N", 0.8333, 0.5, 0.4802], ["N", 0.0, 0.8333, 0.4802], ["N", 1.0, 0.3333, 0.4802], ["Ga", 0.1667, 0.6667, 0.4379], ["Ga", 0.3333, 1.0, 0.4379], ["Ga", 0.1667, 0.1667, 0.4379], ["Ga", 0.3333, 0.5, 0.4379], ["Ga", 0.5, 0.8333, 0.4379], ["Ga", 0.5, 0.3333, 0.4379], ["Ga", 0.6667, 0.6667, 0.4379], ["Ga", 0.8333, 1.0, 0.4379], ["Ga", 0.6667, 0.1667, 0.4379], ["Ga", 0.8333, 0.5, 0.4379], ["Ga", 0.0, 0.8333, 0.4379], ["Ga", 1.0, 0.3333, 0.4379], ["N", 0.0, 0.5, 0.4241], ["N", 0.1667, 0.8333, 0.4241], ["N", 0.0, 0.0, 0.4241], ["N", 0.1667, 0.3333, 0.4241], ["N", 0.3333, 0.6667, 0.4241], ["N", 0.3333, 0.1667, 0.4241], ["N", 0.5, 0.5, 0.4241], ["N", 0.6667, 0.8333, 0.4241], ["N", 0.5, 0.0, 0.4241], ["N", 0.6667, 0.3333, 0.4241], ["N", 0.8333, 0.6667, 0.4241], ["N", 0.8333, 0.1667, 0.4241], ["Ga", 0.0, 0.5, 0.3818], ["Ga", 0.1667, 0.8333, 0.3818], ["Ga", 0.0, 0.0, 0.3818], ["Ga", 0.1667, 0.3333, 0.3818], ["Ga", 0.3333, 0.6667, 0.3818], ["Ga", 0.3333, 0.1667, 0.3818], ["Ga", 0.5, 0.5, 0.3818], ["Ga", 0.6667, 0.8333, 0.3818], ["Ga", 0.5, 0.0, 0.3818], ["Ga", 0.6667, 0.3333, 0.3818], ["Ga", 0.8333, 0.6667, 0.3818], ["Ga", 0.8333, 0.1667, 0.3818], ["N", 0.1667, 0.6667, 0.368], ["N", 0.3333, 1.0, 0.368], ["N", 0.1667, 0.1667, 0.368], ["N", 0.3333, 0.5, 0.368], ["N", 0.5, 0.8333, 0.368], ["N", 0.5, 0.3333, 0.368], ["N", 0.6667, 0.6667, 0.368], ["N", 0.8333, 1.0, 0.368], ["N", 0.6667, 0.1667, 0.368], ["N", 0.8333, 0.5, 0.368], ["N", 0.0, 0.8333, 0.368], ["N", 1.0, 0.3333, 0.368], ["H", 0.3333, 1.0, 0.3459], ["H", 0.1667, 0.1667, 0.3459], ["H", 0.3333, 0.5, 0.3459], ["H", 0.5, 0.8333, 0.3459], ["H", 0.6667, 0.6667, 0.3459], ["H", 0.6667, 0.1667, 0.3459], ["H", 0.8333, 0.5, 0.3459], ["H", 0.0, 0.8333, 0.3459], ["H", 1.0, 0.3333, 0.3459], ["Ga", 0.995, 0.5005, 0.0015], ["Ga", 0.1667, 0.8382, 0.9994], ["Ga", 0.9962, 0.0016, 0.0018], ["Ga", 0.1663, 0.3378, 0.0022], ["Ga", 0.3282, 0.6693, 0.9999], ["Ga", 0.3373, 0.168, 0.0006], ["Ga", 0.4934, 0.5018, 0.9986], ["Ga", 0.6634, 0.8346, 0.0027], ["Ga", 0.5005, 0.0007, 0.001], ["Ga", 0.6665, 0.3446, 0.9985], ["Ga", 0.8316, 0.6703, 0.9994], ["Ga", 0.8363, 0.1739, 0.9982], ["N", 0.1628, 0.6699, 0.0134], ["N", 0.3326, 0.0006, 0.0144], ["N", 0.1682, 0.168, 0.0135], ["N", 0.3324, 0.5058, 0.0142], ["N", 0.4955, 0.832, 0.0149], ["N", 0.4984, 0.3384, 0.0137], ["N", 0.6628, 0.6647, 0.0135], ["N", 0.8304, 0.0053, 0.0144], ["N", 0.6679, 0.1747, 0.0117], ["N", 0.8316, 0.5052, 0.0142], ["N", 0.9997, 0.8357, 0.0138], ["N", 0.9989, 0.3368, 0.0149], ["Ga", 0.1665, 0.6673, 0.0559], ["Ga", 0.3331, 0.9998, 0.0563], ["Ga", 0.1674, 0.1668, 0.0561], ["Ga", 0.3342, 0.5014, 0.0562], ["Ga", 0.499, 0.8327, 0.0566], ["Ga", 0.5003, 0.3344, 0.0558], ["Ga", 0.6661, 0.6654, 0.0559], ["Ga", 0.833, 0.0014, 0.0564], ["Ga", 0.6676, 0.1685, 0.0551], ["Ga", 0.8327, 0.5006, 0.0562], ["Ga", 0.0002, 0.8331, 0.056], ["Ga", 0.9995, 0.3335, 0.0565], ["N", 0.0, 0.5, 0.07], ["N", 0.1667, 0.8333, 0.07], ["N", 0.0, 0.0, 0.07], ["N", 0.1667, 0.3333, 0.07], ["N", 0.3333, 0.6667, 0.07], ["N", 0.3333, 0.1667, 0.07], ["N", 0.5, 0.5, 0.07], ["N", 0.6667, 0.8333, 0.07], ["N", 0.5, 0.0, 0.07], ["N", 0.6667, 0.3333, 0.07], ["N", 0.8333, 0.6667, 0.07], ["N", 0.8333, 0.1667, 0.07], ["Ga", 0.0, 0.5, 0.1122], ["Ga", 0.1667, 0.8333, 0.1122], ["Ga", 0.0, 0.0, 0.1122], ["Ga", 0.1667, 0.3333, 0.1122], ["Ga", 0.3333, 0.6667, 0.1122], ["Ga", 0.3333, 0.1667, 0.1122], ["Ga", 0.5, 0.5, 0.1122], ["Ga", 0.6667, 0.8333, 0.1122], ["Ga", 0.5, 0.0, 0.1122], ["Ga", 0.6667, 0.3333, 0.1122], ["Ga", 0.8333, 0.6667, 0.1122], ["Ga", 0.8333, 0.1667, 0.1122], ["N", 0.1667, 0.6667, 0.1261], ["N", 0.3333, 1.0, 0.1261], ["N", 0.1667, 0.1667, 0.1261], ["N", 0.3333, 0.5, 0.1261], ["N", 0.5, 0.8333, 0.1261], ["N", 0.5, 0.3333, 0.1261], ["N", 0.6667, 0.6667, 0.1261], ["N", 0.8333, 1.0, 0.1261], ["N", 0.6667, 0.1667, 0.1261], ["N", 0.8333, 0.5, 0.1261], ["N", 0.0, 0.8333, 0.1261], ["N", 1.0, 0.3333, 0.1261], ["Ga", 0.1667, 0.6667, 0.1684], ["Ga", 0.3333, 1.0, 0.1684], ["Ga", 0.1667, 0.1667, 0.1684], ["Ga", 0.3333, 0.5, 0.1684], ["Ga", 0.5, 0.8333, 0.1684], ["Ga", 0.5, 0.3333, 0.1684], ["Ga", 0.6667, 0.6667, 0.1684], ["Ga", 0.8333, 1.0, 0.1684], ["Ga", 0.6667, 0.1667, 0.1684], ["Ga", 0.8333, 0.5, 0.1684], ["Ga", 0.0, 0.8333, 0.1684], ["Ga", 1.0, 0.3333, 0.1684], ["N", 0.0, 0.5, 0.1822], ["N", 0.1667, 0.8333, 0.1822], ["N", 0.0, 0.0, 0.1822], ["N", 0.1667, 0.3333, 0.1822], ["N", 0.3333, 0.6667, 0.1822], ["N", 0.3333, 0.1667, 0.1822], ["N", 0.5, 0.5, 0.1822], ["N", 0.6667, 0.8333, 0.1822], ["N", 0.5, 0.0, 0.1822], ["N", 0.6667, 0.3333, 0.1822], ["N", 0.8333, 0.6667, 0.1822], ["N", 0.8333, 0.1667, 0.1822], ["Ga", 0.0, 0.5, 0.2245], ["Ga", 0.1667, 0.8333, 0.2245], ["Ga", 0.0, 0.0, 0.2245], ["Ga", 0.1667, 0.3333, 0.2245], ["Ga", 0.3333, 0.6667, 0.2245], ["Ga", 0.3333, 0.1667, 0.2245], ["Ga", 0.5, 0.5, 0.2245], ["Ga", 0.6667, 0.8333, 0.2245], ["Ga", 0.5, 0.0, 0.2245], ["Ga", 0.6667, 0.3333, 0.2245], ["Ga", 0.8333, 0.6667, 0.2245], ["Ga", 0.8333, 0.1667, 0.2245], ["N", 0.1667, 0.6667, 0.2383], ["N", 0.3333, 1.0, 0.2383], ["N", 0.1667, 0.1667, 0.2383], ["N", 0.3333, 0.5, 0.2383], ["N", 0.5, 0.8333, 0.2383], ["N", 0.5, 0.3333, 0.2383], ["N", 0.6667, 0.6667, 0.2383], ["N", 0.8333, 1.0, 0.2383], ["N", 0.6667, 0.1667, 0.2383], ["N", 0.8333, 0.5, 0.2383], ["N", 0.0, 0.8333, 0.2383], ["N", 1.0, 0.3333, 0.2383], ["H", 0.3333, 1.0, 0.2604], ["H", 0.1667, 0.1667, 0.2604], ["H", 0.3333, 0.5, 0.2604], ["H", 0.5, 0.8333, 0.2604], ["H", 0.6667, 0.6667, 0.2604], ["H", 0.6667, 0.1667, 0.2604], ["H", 0.8333, 0.5, 0.2604], ["H", 0.0, 0.8333, 0.2604], ["H", 1.0, 0.3333, 0.2604], ["O", 0.862, 0.565, 0.7875], ["Ga", 0.2409, 0.3269, 0.7123], ["O", 0.0323, 0.6773, 0.9175], ["O", 0.5088, 0.8757, 0.6939], ["O", 0.8068, 0.0428, 0.6926], ["O", 0.1889, 0.8487, 0.9584], ["Sc", 0.8889, 0.7583, 0.7774], ["Ga", 0.4971, 0.3429, 0.9435], ["Ga", 0.9433, 0.355, 0.7272], ["O", 0.1665, 0.3406, 0.9628], ["Ga", 0.8773, 0.0298, 0.7274], ["Ga", 0.4343, 0.1264, 0.7265], ["Sc", 0.1217, 0.3533, 0.8799], ["O", 0.0702, 0.5244, 0.7432], ["O", 0.2416, 0.0188, 0.9145], ["Ga", 0.1129, 0.4595, 0.6641], ["Ga", 0.3606, 0.2651, 0.7667], ["Sc", 0.6783, 0.4069, 0.8862], ["O", 0.067, 0.1899, 0.8054], ["Sc", 0.253, 0.3724, 0.8197], ["Ga", 0.9235, 0.3411, 0.9324], ["Ga", 0.1022, 0.9399, 0.7365], ["Ga", 0.0794, 0.6689, 0.7198], ["O", 0.8068, 0.7856, 0.6914], ["O", 0.9433, 0.9342, 0.7488], ["Sc", 0.3743, 0.6551, 0.6925], ["Ga", 0.4202, 0.6586, 0.8726], ["O", 0.5372, 0.5023, 0.6457], ["O", 0.4494, 0.945, 0.9106], ["O", 0.1845, 0.2338, 0.8557], ["O", 0.9466, 0.2794, 0.8543], ["O", 0.4895, 0.9669, 0.9624], ["O", 0.3792, 0.057, 0.691], ["O", 0.7395, 0.6898, 0.8088], ["Sc", 0.5188, 0.8275, 0.934], ["O", 0.9045, 0.5759, 0.702], ["O", 0.4118, 0.6346, 0.9116], ["Ga", 0.3706, 0.5726, 0.7705], ["O", 0.6527, 0.3857, 0.6938], ["Ga", 0.3683, 0.0048, 0.941], ["O", 0.3076, 0.6563, 0.9588], ["O", 0.3616, 0.1995, 0.6434], ["O", 0.1175, 0.4704, 0.9181], ["O", 0.1274, 0.7016, 0.8188], ["Ga", 0.8134, 0.8477, 0.9428], ["Ga", 0.527, 0.8772, 0.7344], ["O", 0.3408, 0.9546, 0.811], ["Sc", 0.2904, 0.1641, 0.8834], ["Ga", 0.8362, 0.5589, 0.9344], ["O", 0.7811, 0.3434, 0.742], ["Sc", 0.7823, 0.2675, 0.8318], ["O", 0.9874, 0.5044, 0.6456], ["Ga", 0.3312, 0.8913, 0.6717], ["O", 0.0813, 0.1567, 0.7007], ["O", 0.0694, 0.7703, 0.7519], ["Sc", 0.3345, 0.7627, 0.8166], ["O", 0.7405, 0.1116, 0.7982], ["O", 0.722, 0.6145, 0.7463], ["O", 0.4896, 0.9657, 0.6459], ["O", 0.9269, 0.364, 0.7991], ["O", 0.4914, 0.7598, 0.7956], ["Sc", 0.7731, 0.7872, 0.8815], ["Ga", 0.7375, 0.4748, 0.7273], ["O", 0.0225, 0.9086, 0.8058], ["O", 0.6032, 0.2559, 0.8057], ["O", 0.8791, 0.9767, 0.8566], ["O", 0.2275, 0.5393, 0.7962], ["O", 0.2917, 0.6167, 0.6491], ["Ga", 0.0804, 0.8588, 0.9247], ["O", 0.9781, 0.9961, 0.962], ["O", 0.8034, 0.1214, 0.644], ["O", 0.8107, 0.3924, 0.9136], ["Ga", 0.4882, 0.9959, 0.8727], ["Sc", 0.2215, 0.0968, 0.6752], ["O", 0.4861, 0.3061, 0.9048], ["Sc", 0.0486, 0.1721, 0.9388], ["O", 0.4436, 0.1335, 0.8605], ["Ga", 0.9585, 0.1438, 0.6673], ["O", 0.0114, 0.0058, 0.6492], ["Ga", 0.5777, 0.6854, 0.8161], ["O", 0.2091, 0.4625, 0.6985], ["Ga", 0.826, 0.4279, 0.6713], ["Ga", 0.6849, 0.7246, 0.7224], ["O", 0.674, 0.3381, 0.6445], ["Ga", 0.6648, 0.6735, 0.6633], ["Ga", 0.1512, 0.8765, 0.8239], ["O", 0.5145, 0.0294, 0.746], ["O", 0.4105, 0.8134, 0.8572], ["Sc", 0.0428, 0.5551, 0.7861], ["O", 0.6735, 0.4094, 0.9603], ["O", 0.9278, 0.1985, 0.7473], ["O", 0.9401, 0.8855, 0.9115], ["O", 0.3015, 0.382, 0.7512], ["O", 0.6473, 0.8162, 0.6452], ["O", 0.526, 0.2843, 0.7509], ["O", 0.4017, 0.687, 0.7392], ["Ga", 0.4248, 0.1407, 0.8207], ["O", 0.3645, 0.2854, 0.6948], ["O", 0.4515, 0.4724, 0.9581], ["Ga", 0.2988, 0.4729, 0.9358], ["O", 0.1575, 0.9891, 0.8542], ["O", 0.8449, 0.7011, 0.9592], ["O", 0.0986, 0.9067, 0.6976], ["O", 0.6927, 0.8793, 0.7409], ["O", 0.2764, 0.5061, 0.8546], ["O", 0.3334, 0.2289, 0.8058], ["Ga", 0.6506, 0.9699, 0.6653], ["Ga", 0.9652, 0.8267, 0.669], ["O", 0.9399, 0.1963, 0.9065], ["O", 0.2336, 0.7363, 0.6965], ["Sc", 0.6903, 0.4846, 0.8084], ["O", 0.1061, 0.3012, 0.6466], ["O", 0.9316, 0.3432, 0.6878], ["O", 0.8782, 0.1983, 0.9591], ["O", 0.1791, 0.875, 0.6477], ["O", 0.6962, 0.8642, 0.9096], ["O", 0.7403, 0.4279, 0.8455], ["O", 0.3888, 0.168, 0.9616], ["O", 0.5869, 0.6892, 0.8564], ["O", 0.5417, 0.626, 0.6964], ["O", 0.4564, 0.5026, 0.8001], ["Sc", 0.6585, 0.1926, 0.7697], ["Ga", 0.1417, 0.6296, 0.9402], ["O", 0.2677, 0.093, 0.7459], ["Ga", 0.0471, 0.054, 0.834], ["O", 0.6763, 0.1041, 0.8643], ["Ga", 0.8393, 0.1049, 0.8733], ["Ga", 0.9274, 0.2012, 0.7881], ["O", 0.8347, 0.6832, 0.6454], ["O", 0.9772, 0.5046, 0.9612], ["Ga", 0.5142, 0.3404, 0.6653], ["O", 0.7446, 0.5972, 0.9019], ["O", 0.6582, 0.8248, 0.9632], ["O", 0.2266, 0.2971, 0.9116]]}, "structure_after_r2scan": {"lattice_angstrom": [[9.567, 5.524, 0.0], [-9.567, 5.524, 0.0], [0.0, 0.0, 46.278]], "sites_fractional": [["Ga", 0.9974, 0.501, 0.6057], ["Ga", 0.1694, 0.8366, 0.6079], ["Ga", 0.0011, 0.9987, 0.6074], ["Ga", 0.1597, 0.3264, 0.6068], ["Ga", 0.3295, 0.6594, 0.6094], ["Ga", 0.3387, 0.1694, 0.6047], ["Ga", 0.5029, 0.497, 0.6061], ["Ga", 0.6647, 0.8306, 0.6051], ["Ga", 0.4971, 0.9951, 0.6065], ["Ga", 0.6689, 0.3321, 0.6051], ["Ga", 0.8349, 0.667, 0.605], ["Ga", 0.8285, 0.1615, 0.6053], ["N", 0.1681, 0.6681, 0.5937], ["N", 0.3344, 0.9998, 0.5924], ["N", 0.1663, 0.1646, 0.5929], ["N", 0.3312, 0.4938, 0.5941], ["N", 0.4947, 0.8259, 0.5928], ["N", 0.5041, 0.3344, 0.5911], ["N", 0.6667, 0.6655, 0.5919], ["N", 0.8348, 0.9963, 0.5922], ["N", 0.6629, 0.1617, 0.592], ["N", 0.8336, 0.5009, 0.5916], ["N", 0.0031, 0.8348, 0.5928], ["N", 0.996, 0.3317, 0.5924], ["Ga", 0.1677, 0.6676, 0.5511], ["Ga", 0.3335, 0.9996, 0.5504], ["Ga", 0.1662, 0.1664, 0.5505], ["Ga", 0.333, 0.4995, 0.5512], ["Ga", 0.4985, 0.8318, 0.5507], ["Ga", 0.5008, 0.3339, 0.5497], ["Ga", 0.6666, 0.6665, 0.55], ["Ga", 0.834, 0.9993, 0.5502], ["Ga", 0.6658, 0.1657, 0.5501], ["Ga", 0.8335, 0.5002, 0.5498], ["Ga", 0.0011, 0.8342, 0.5506], ["Ga", 0.9995, 0.3333, 0.5503], ["N", 0.0, 0.5, 0.5363], ["N", 0.1667, 0.8333, 0.5363], ["N", 0.0, 0.0, 0.5363], ["N", 0.1667, 0.3333, 0.5363], ["N", 0.3333, 0.6667, 0.5363], ["N", 0.3333, 0.1667, 0.5363], ["N", 0.5, 0.5, 0.5363], ["N", 0.6667, 0.8333, 0.5363], ["N", 0.5, 0.0, 0.5363], ["N", 0.6667, 0.3333, 0.5363], ["N", 0.8333, 0.6667, 0.5363], ["N", 0.8333, 0.1667, 0.5363], ["Ga", 0.0, 0.5, 0.494], ["Ga", 0.1667, 0.8333, 0.494], ["Ga", 0.0, 0.0, 0.494], ["Ga", 0.1667, 0.3333, 0.494], ["Ga", 0.3333, 0.6667, 0.494], ["Ga", 0.3333, 0.1667, 0.494], ["Ga", 0.5, 0.5, 0.494], ["Ga", 0.6667, 0.8333, 0.494], ["Ga", 0.5, 0.0, 0.494], ["Ga", 0.6667, 0.3333, 0.494], ["Ga", 0.8333, 0.6667, 0.494], ["Ga", 0.8333, 0.1667, 0.494], ["N", 0.1667, 0.6667, 0.4802], ["N", 0.3333, 1.0, 0.4802], ["N", 0.1667, 0.1667, 0.4802], ["N", 0.3333, 0.5, 0.4802], ["N", 0.5, 0.8333, 0.4802], ["N", 0.5, 0.3333, 0.4802], ["N", 0.6667, 0.6667, 0.4802], ["N", 0.8333, 1.0, 0.4802], ["N", 0.6667, 0.1667, 0.4802], ["N", 0.8333, 0.5, 0.4802], ["N", 0.0, 0.8333, 0.4802], ["N", 1.0, 0.3333, 0.4802], ["Ga", 0.1667, 0.6667, 0.4379], ["Ga", 0.3333, 1.0, 0.4379], ["Ga", 0.1667, 0.1667, 0.4379], ["Ga", 0.3333, 0.5, 0.4379], ["Ga", 0.5, 0.8333, 0.4379], ["Ga", 0.5, 0.3333, 0.4379], ["Ga", 0.6667, 0.6667, 0.4379], ["Ga", 0.8333, 1.0, 0.4379], ["Ga", 0.6667, 0.1667, 0.4379], ["Ga", 0.8333, 0.5, 0.4379], ["Ga", 0.0, 0.8333, 0.4379], ["Ga", 1.0, 0.3333, 0.4379], ["N", 0.0, 0.5, 0.4241], ["N", 0.1667, 0.8333, 0.4241], ["N", 0.0, 0.0, 0.4241], ["N", 0.1667, 0.3333, 0.4241], ["N", 0.3333, 0.6667, 0.4241], ["N", 0.3333, 0.1667, 0.4241], ["N", 0.5, 0.5, 0.4241], ["N", 0.6667, 0.8333, 0.4241], ["N", 0.5, 0.0, 0.4241], ["N", 0.6667, 0.3333, 0.4241], ["N", 0.8333, 0.6667, 0.4241], ["N", 0.8333, 0.1667, 0.4241], ["Ga", 0.0, 0.5, 0.3818], ["Ga", 0.1667, 0.8333, 0.3818], ["Ga", 0.0, 0.0, 0.3818], ["Ga", 0.1667, 0.3333, 0.3818], ["Ga", 0.3333, 0.6667, 0.3818], ["Ga", 0.3333, 0.1667, 0.3818], ["Ga", 0.5, 0.5, 0.3818], ["Ga", 0.6667, 0.8333, 0.3818], ["Ga", 0.5, 0.0, 0.3818], ["Ga", 0.6667, 0.3333, 0.3818], ["Ga", 0.8333, 0.6667, 0.3818], ["Ga", 0.8333, 0.1667, 0.3818], ["N", 0.1667, 0.6667, 0.368], ["N", 0.3333, 1.0, 0.368], ["N", 0.1667, 0.1667, 0.368], ["N", 0.3333, 0.5, 0.368], ["N", 0.5, 0.8333, 0.368], ["N", 0.5, 0.3333, 0.368], ["N", 0.6667, 0.6667, 0.368], ["N", 0.8333, 1.0, 0.368], ["N", 0.6667, 0.1667, 0.368], ["N", 0.8333, 0.5, 0.368], ["N", 0.0, 0.8333, 0.368], ["N", 1.0, 0.3333, 0.368], ["H", 0.3333, 1.0, 0.3459], ["H", 0.1667, 0.1667, 0.3459], ["H", 0.3333, 0.5, 0.3459], ["H", 0.5, 0.8333, 0.3459], ["H", 0.6667, 0.6667, 0.3459], ["H", 0.6667, 0.1667, 0.3459], ["H", 0.8333, 0.5, 0.3459], ["H", 0.0, 0.8333, 0.3459], ["H", 1.0, 0.3333, 0.3459], ["Ga", 0.997, 0.4994, 0.0013], ["Ga", 0.1685, 0.8374, 0.9995], ["Ga", 0.9979, 0.9999, 0.0016], ["Ga", 0.1685, 0.3365, 0.002], ["Ga", 0.33, 0.6685, 0.9996], ["Ga", 0.3392, 0.1664, 0.0004], ["Ga", 0.4956, 0.5004, 0.9984], ["Ga", 0.6652, 0.8335, 0.0024], ["Ga", 0.5027, 0.9996, 0.0007], ["Ga", 0.6687, 0.3432, 0.9984], ["Ga", 0.8334, 0.669, 0.9993], ["Ga", 0.8388, 0.1722, 0.9983], ["N", 0.1647, 0.6688, 0.0134], ["N", 0.3351, 0.9997, 0.0144], ["N", 0.1698, 0.1666, 0.0134], ["N", 0.3347, 0.5051, 0.0139], ["N", 0.4973, 0.8308, 0.0148], ["N", 0.5005, 0.3373, 0.0136], ["N", 0.6648, 0.6637, 0.0134], ["N", 0.8324, 0.0039, 0.0143], ["N", 0.6703, 0.1736, 0.0117], ["N", 0.8337, 0.5043, 0.0141], ["N", 0.001, 0.8342, 0.0138], ["N", 0.0014, 0.3361, 0.0148], ["Ga", 0.1667, 0.6672, 0.0558], ["Ga", 0.3333, 0.9998, 0.0562], ["Ga", 0.1676, 0.1665, 0.056], ["Ga", 0.3344, 0.5014, 0.056], ["Ga", 0.4991, 0.8326, 0.0565], ["Ga", 0.5005, 0.3343, 0.0557], ["Ga", 0.6662, 0.6653, 0.0558], ["Ga", 0.8332, 0.0013, 0.0563], ["Ga", 0.6678, 0.1684, 0.055], ["Ga", 0.833, 0.5006, 0.056], ["Ga", 0.0002, 0.8329, 0.056], ["Ga", 0.9997, 0.3334, 0.0564], ["N", 0.0, 0.5, 0.07], ["N", 0.1667, 0.8333, 0.07], ["N", 0.0, 0.0, 0.07], ["N", 0.1667, 0.3333, 0.07], ["N", 0.3333, 0.6667, 0.07], ["N", 0.3333, 0.1667, 0.07], ["N", 0.5, 0.5, 0.07], ["N", 0.6667, 0.8333, 0.07], ["N", 0.5, 0.0, 0.07], ["N", 0.6667, 0.3333, 0.07], ["N", 0.8333, 0.6667, 0.07], ["N", 0.8333, 0.1667, 0.07], ["Ga", 0.0, 0.5, 0.1122], ["Ga", 0.1667, 0.8333, 0.1122], ["Ga", 0.0, 0.0, 0.1122], ["Ga", 0.1667, 0.3333, 0.1122], ["Ga", 0.3333, 0.6667, 0.1122], ["Ga", 0.3333, 0.1667, 0.1122], ["Ga", 0.5, 0.5, 0.1122], ["Ga", 0.6667, 0.8333, 0.1122], ["Ga", 0.5, 0.0, 0.1122], ["Ga", 0.6667, 0.3333, 0.1122], ["Ga", 0.8333, 0.6667, 0.1122], ["Ga", 0.8333, 0.1667, 0.1122], ["N", 0.1667, 0.6667, 0.1261], ["N", 0.3333, 1.0, 0.1261], ["N", 0.1667, 0.1667, 0.1261], ["N", 0.3333, 0.5, 0.1261], ["N", 0.5, 0.8333, 0.1261], ["N", 0.5, 0.3333, 0.1261], ["N", 0.6667, 0.6667, 0.1261], ["N", 0.8333, 1.0, 0.1261], ["N", 0.6667, 0.1667, 0.1261], ["N", 0.8333, 0.5, 0.1261], ["N", 0.0, 0.8333, 0.1261], ["N", 1.0, 0.3333, 0.1261], ["Ga", 0.1667, 0.6667, 0.1684], ["Ga", 0.3333, 1.0, 0.1684], ["Ga", 0.1667, 0.1667, 0.1684], ["Ga", 0.3333, 0.5, 0.1684], ["Ga", 0.5, 0.8333, 0.1684], ["Ga", 0.5, 0.3333, 0.1684], ["Ga", 0.6667, 0.6667, 0.1684], ["Ga", 0.8333, 1.0, 0.1684], ["Ga", 0.6667, 0.1667, 0.1684], ["Ga", 0.8333, 0.5, 0.1684], ["Ga", 0.0, 0.8333, 0.1684], ["Ga", 1.0, 0.3333, 0.1684], ["N", 0.0, 0.5, 0.1822], ["N", 0.1667, 0.8333, 0.1822], ["N", 0.0, 0.0, 0.1822], ["N", 0.1667, 0.3333, 0.1822], ["N", 0.3333, 0.6667, 0.1822], ["N", 0.3333, 0.1667, 0.1822], ["N", 0.5, 0.5, 0.1822], ["N", 0.6667, 0.8333, 0.1822], ["N", 0.5, 0.0, 0.1822], ["N", 0.6667, 0.3333, 0.1822], ["N", 0.8333, 0.6667, 0.1822], ["N", 0.8333, 0.1667, 0.1822], ["Ga", 0.0, 0.5, 0.2245], ["Ga", 0.1667, 0.8333, 0.2245], ["Ga", 0.0, 0.0, 0.2245], ["Ga", 0.1667, 0.3333, 0.2245], ["Ga", 0.3333, 0.6667, 0.2245], ["Ga", 0.3333, 0.1667, 0.2245], ["Ga", 0.5, 0.5, 0.2245], ["Ga", 0.6667, 0.8333, 0.2245], ["Ga", 0.5, 0.0, 0.2245], ["Ga", 0.6667, 0.3333, 0.2245], ["Ga", 0.8333, 0.6667, 0.2245], ["Ga", 0.8333, 0.1667, 0.2245], ["N", 0.1667, 0.6667, 0.2383], ["N", 0.3333, 1.0, 0.2383], ["N", 0.1667, 0.1667, 0.2383], ["N", 0.3333, 0.5, 0.2383], ["N", 0.5, 0.8333, 0.2383], ["N", 0.5, 0.3333, 0.2383], ["N", 0.6667, 0.6667, 0.2383], ["N", 0.8333, 1.0, 0.2383], ["N", 0.6667, 0.1667, 0.2383], ["N", 0.8333, 0.5, 0.2383], ["N", 0.0, 0.8333, 0.2383], ["N", 1.0, 0.3333, 0.2383], ["H", 0.3333, 1.0, 0.2604], ["H", 0.1667, 0.1667, 0.2604], ["H", 0.3333, 0.5, 0.2604], ["H", 0.5, 0.8333, 0.2604], ["H", 0.6667, 0.6667, 0.2604], ["H", 0.6667, 0.1667, 0.2604], ["H", 0.8333, 0.5, 0.2604], ["H", 0.0, 0.8333, 0.2604], ["H", 1.0, 0.3333, 0.2604], ["O", 0.8692, 0.5616, 0.7868], ["Ga", 0.2445, 0.3298, 0.7127], ["O", 0.0354, 0.6728, 0.9179], ["O", 0.5131, 0.8757, 0.6942], ["O", 0.8092, 0.039, 0.6926], ["O", 0.1902, 0.8507, 0.9589], ["Sc", 0.8949, 0.7544, 0.7772], ["Ga", 0.5004, 0.3381, 0.9432], ["Ga", 0.9463, 0.3512, 0.727], ["O", 0.1707, 0.3352, 0.9627], ["Ga", 0.8818, 0.0271, 0.7273], ["Ga", 0.4394, 0.1228, 0.7269], ["Sc", 0.1238, 0.3453, 0.8793], ["O", 0.0741, 0.5195, 0.7433], ["O", 0.2424, 0.013, 0.9142], ["Ga", 0.1171, 0.4597, 0.6639], ["Ga", 0.3673, 0.2637, 0.7667], ["Sc", 0.6817, 0.3991, 0.8859], ["O", 0.0717, 0.1851, 0.8053], ["Sc", 0.2578, 0.3668, 0.8192], ["Ga", 0.9241, 0.3317, 0.932], ["Ga", 0.1075, 0.9385, 0.7363], ["Ga", 0.0841, 0.6649, 0.72], ["O", 0.8142, 0.7835, 0.6914], ["O", 0.948, 0.9313, 0.7486], ["Sc", 0.3799, 0.6566, 0.6919], ["Ga", 0.4236, 0.6507, 0.8726], ["O", 0.542, 0.5038, 0.6456], ["O", 0.4467, 0.9364, 0.9104], ["O", 0.1885, 0.2278, 0.8554], ["O", 0.9493, 0.2683, 0.854], ["O", 0.4918, 0.965, 0.9622], ["O", 0.3833, 0.0599, 0.691], ["O", 0.7455, 0.6829, 0.8091], ["Sc", 0.5177, 0.8208, 0.9338], ["O", 0.9096, 0.5701, 0.7023], ["O", 0.4127, 0.6261, 0.9116], ["Ga", 0.3763, 0.5699, 0.7704], ["O", 0.656, 0.3868, 0.6938], ["Ga", 0.3684, 0.0001, 0.9409], ["O", 0.309, 0.6543, 0.9585], ["O", 0.3644, 0.2004, 0.6435], ["O", 0.1181, 0.4608, 0.9179], ["O", 0.1334, 0.6974, 0.8182], ["Ga", 0.8132, 0.8409, 0.9424], ["Ga", 0.5317, 0.8738, 0.7345], ["O", 0.3476, 0.9495, 0.8113], ["Sc", 0.2942, 0.1577, 0.8832], ["Ga", 0.8395, 0.5525, 0.9343], ["O", 0.7844, 0.3396, 0.7415], ["Sc", 0.7844, 0.2578, 0.8318], ["O", 0.9898, 0.5032, 0.6457], ["Ga", 0.3316, 0.8928, 0.6718], ["O", 0.0842, 0.1603, 0.7011], ["O", 0.0748, 0.7687, 0.7514], ["Sc", 0.3394, 0.7562, 0.8169], ["O", 0.744, 0.1031, 0.7985], ["O", 0.7281, 0.6132, 0.7463], ["O", 0.4892, 0.9634, 0.646], ["O", 0.9271, 0.356, 0.799], ["O", 0.4959, 0.7524, 0.7958], ["Sc", 0.7752, 0.7785, 0.8813], ["Ga", 0.7409, 0.4718, 0.7276], ["O", 0.0286, 0.9044, 0.8057], ["O", 0.6096, 0.2501, 0.8055], ["O", 0.8829, 0.9684, 0.8565], ["O", 0.2317, 0.5327, 0.7961], ["O", 0.2943, 0.6166, 0.6489], ["Ga", 0.0819, 0.8543, 0.9254], ["O", 0.9788, 0.9903, 0.9618], ["O", 0.8038, 0.1208, 0.644], ["O", 0.8138, 0.3853, 0.9133], ["Ga", 0.4905, 0.9889, 0.8728], ["Sc", 0.2249, 0.103, 0.6756], ["O", 0.4896, 0.3013, 0.9046], ["Sc", 0.052, 0.1658, 0.9387], ["O", 0.4498, 0.1292, 0.8605], ["Ga", 0.9596, 0.1466, 0.6676], ["O", 0.0148, 0.0087, 0.6491], ["Ga", 0.5832, 0.678, 0.8161], ["O", 0.2141, 0.4649, 0.6982], ["Ga", 0.8287, 0.4254, 0.6714], ["Ga", 0.6918, 0.7234, 0.7223], ["O", 0.6775, 0.3387, 0.6444], ["Ga", 0.6711, 0.675, 0.6634], ["Ga", 0.1572, 0.8718, 0.8237], ["O", 0.5204, 0.027, 0.746], ["O", 0.4152, 0.8061, 0.8574], ["Sc", 0.0477, 0.548, 0.7862], ["O", 0.6764, 0.4028, 0.9598], ["O", 0.9256, 0.1933, 0.7475], ["O", 0.9408, 0.8783, 0.9116], ["O", 0.3054, 0.3799, 0.7515], ["O", 0.65, 0.8159, 0.6453], ["O", 0.5318, 0.2828, 0.7508], ["O", 0.4041, 0.6847, 0.7393], ["Ga", 0.431, 0.1359, 0.8205], ["O", 0.3673, 0.2899, 0.6945], ["O", 0.4551, 0.4681, 0.9578], ["Ga", 0.3016, 0.4635, 0.9353], ["O", 0.163, 0.9841, 0.854], ["O", 0.8448, 0.6948, 0.959], ["O", 0.1049, 0.912, 0.6973], ["O", 0.6975, 0.8766, 0.7408], ["O", 0.2793, 0.4992, 0.8544], ["O", 0.3406, 0.2255, 0.8059], ["Ga", 0.6525, 0.9689, 0.6655], ["Ga", 0.9731, 0.8295, 0.6684], ["O", 0.9415, 0.1878, 0.9065], ["O", 0.2382, 0.7374, 0.6966], ["Sc", 0.6992, 0.479, 0.8084], ["O", 0.1087, 0.3012, 0.6464], ["O", 0.9349, 0.3375, 0.6875], ["O", 0.8825, 0.1934, 0.9593], ["O", 0.1772, 0.8715, 0.6477], ["O", 0.6952, 0.8545, 0.9092], ["O", 0.7471, 0.4206, 0.8457], ["O", 0.3898, 0.1647, 0.9614], ["O", 0.5892, 0.6785, 0.8565], ["O", 0.5474, 0.6278, 0.6964], ["O", 0.4613, 0.4971, 0.7999], ["Sc", 0.6673, 0.1884, 0.7696], ["Ga", 0.1424, 0.6189, 0.9395], ["O", 0.2733, 0.0918, 0.746], ["Ga", 0.052, 0.0483, 0.8339], ["O", 0.6788, 0.0953, 0.8645], ["Ga", 0.8409, 0.0946, 0.8734], ["Ga", 0.9307, 0.1942, 0.7882], ["O", 0.84, 0.6862, 0.6449], ["O", 0.9787, 0.4986, 0.961], ["Ga", 0.5178, 0.3418, 0.6655], ["O", 0.749, 0.5903, 0.9014], ["O", 0.6597, 0.8214, 0.9631], ["O", 0.2292, 0.2898, 0.9113]]}, "definitions": "The barrier for holes is the channel's valence edge less the insulator's, and that for electrons is the insulator's conduction edge less the channel's. By our own rule, the glass's valence edge passes over one filled level for every 20 anions, which in oxides usually puts it 0.2 to 0.7 eV under the highest, and with nitrogen can put it further. Its conduction edge passes over up to as many empty levels that are spread over fewer than ten atoms.", "run_times": ["r²SCAN and HSE06 on the channel's crystal (4 atoms): 11 s on 16 vCPUs (Intel Xeon).", "melt, quench and vibrations of the glass with PET-MAD, 6 runs (115 atoms): 1,073 to 2,518 s each on 4 vCPUs (AMD EPYC, Intel Xeon).", "r²SCAN relaxation of the glass in the DFT code, 6 runs (115 atoms): 68 to 419 s each on 16 vCPUs (AMD EPYC, Intel Xeon).", "levels of the glass in the DFT code, once with HSE06 and twice with dielectric-dependent PBE0, 6 runs (115 atoms): 384 to 700 s each on 16 vCPUs (AMD EPYC, Intel Xeon).", "melt and quench of the insulator on the channel with PET-MAD, 10 runs (302 atoms): 812 to 4,090 s each on 16 vCPUs (AMD EPYC, Intel Xeon).", "r²SCAN relaxation of the stack in the DFT code, 10 runs (392 atoms): 371 to 760 s each on 16 vCPUs (AMD EPYC)."]}